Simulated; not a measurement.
{"formula": "IrPS", "space_group": "P2_13", "property": "effective masses", "method": {"name": "r²SCAN without spin–orbit coupling or phonons, as the bare bands' conductivity masses, averaged over each edge's carriers at 300 K", "program": "The DFT code and BoltzTraP2 26.3.1", "known_error": "We have no test on the edges of a gap that may lie between d levels, whose masses depend strongly on the functional."}, "notes": ["The distance to the next band is the least at one k-point, among the states within 0.1 eV of the edge.", "Spin–orbit coupling on its heavy atoms can change the masses markedly.", "Coordinates of k are in the reciprocal axes of the conventional cell.", "The remaining notes are on the crystal's structure and ground state.", "The gap in r²SCAN is typically 20 to 30% too narrow, by our tests."], "structure": {"cell": {"a": 5.667}, "sites": [["Ir", "4a", 0.2562, 0.2562, 0.2562], ["P", "4a", 0.8616, 0.8616, 0.8616], ["S", "4a", 0.64, 0.64, 0.64]], "relaxed_in": "r²SCAN", "starting_structure": "a calculated one from the Materials Project"}, "values": {"electron_mass_mₑ": 0.6, "electron_density_of_states_mass_mₑ": 0.57, "effective_density_of_conduction_states_at_300_K_per_cm3": 1.1e+19, "conduction_bottom_at": "Γ", "distance_to_the_next_conduction_band_eV": 0.7, "hole_mass_mₑ": 0.66, "hole_density_of_states_mass_mₑ": 3.3, "effective_density_of_valence_states_at_300_K_per_cm3": 1.5e+20, "valence_top_at": "near k = (0.43, 0.43, 0)", "distance_to_the_next_valence_band_eV": 0.0}, "ground_state": {"method": "r²SCAN", "program": "dft", "energy_above_hull_meV_per_atom": 14, "magnetic_order": "none"}, "notes_on_the_results": {"notes": ["The remaining notes are on the crystal's structure and ground state.", "The crystal lies 14 meV per atom above another structure of this formula, one built by analogy with a form of IrSbS, in space group Pca2_1."]}, "run_times": {"this_property": ["r²SCAN single point with band energies, 2 runs (12 atoms, 54 k-points): 7 s (bands at 1 k-point) and 9 s (bands at 22 k-points) on 4 vCPUs (AMD EPYC).", "r²SCAN single point with band energies, 5 runs (12 atoms, 54 k-points): from 11 s (bands at 135 k-points) to 20 s (bands at 320 k-points) on 16 vCPUs (AMD EPYC), summing to 77 s.", "BoltzTraP2, band interpolation and Boltzmann transport (12 atoms, 6 bands, 616 irreducible k-points): 24 s on 4 vCPUs (AMD EPYC).", "Together these used 23 vCPU-minutes."]}}